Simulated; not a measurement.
{"formula": "SrLaCuSe3", "space_group": "Cmcm", "property": "lattice thermal conductivity", "of": {"temperature_K": 300}, "method": {"name": "harmonic phonons by finite displacements in r²SCAN+rVV10", "program": "Our DFT code for the forces and phonopy 4.13 for the interpolation, with our own scripts for the force constants and sums", "known_error": "In our tests of r²SCAN, 11 of 136 crystals with a measured structure had an imaginary mode, and in 7 crystals whose lowest mode was at 20i to 73i cm⁻¹, VASP's lay within 9 cm⁻¹ of it."}, "notes": ["Wavevectors q are in the reciprocal axes of the conventional cell. After ≡ comes the shortest equivalent one.", "The remaining notes are on the crystal's structure and ground state.", "r²SCAN+rVV10 puts Cu's and Ag's filled d levels too high, so such a compound's gap is typically 0.6 to 1.1 eV too narrow, and can close."], "caution": "The crystal's structure or ground state is in some doubt; see the notes after the results.", "structure": {"cell": {"a": 4.183, "b": 13.425, "c": 11.145}, "sites": [["Sr", "4c", 0, 0.2503, 0.25], ["La", "4a", 0, 0, 0], ["Cu", "4c", 0, 0.5297, 0.25], ["Se", "4c", 0, 0.9225, 0.25], ["Se", "8f", 0, 0.3558, 0.5788]], "relaxed_in": "r²SCAN+rVV10", "starting_structure": "a calculated one from the Open Quantum Materials Database"}, "values": {"conductivity_W_per_m_K": null}, "ground_state": {"method": "r²SCAN+rVV10", "program": "our DFT code", "energy_above_hull_meV_per_atom": 21, "magnetic_order": "none"}, "notes_on_the_results": {"notes": ["No conductivity was calculated, since the Boltzmann equation needs every phonon to be real.", "There are imaginary modes at 1 of the 6 wavevectors that were calculated. The lowest calculated mode is 25i cm⁻¹ at the zone-boundary point q = (1, 0, 0) ≡ (0, 1, 0). It has 36% of its kinetic energy on Se, 36% on Sr and 24% on La. Sr moves furthest. So the crystal would distort at 0 K, unless zero-point motion prevents it. Heat can make such a structure stable, which harmonic phonons can't show.", "The remaining notes are on the crystal's structure and ground state.", "The crystal lies 21 meV per atom above another structure of this formula, one built by analogy with a form of SrLaCuS₃, in space group Pnma."]}, "run_times": {"this_property": ["Our DFT code, r²SCAN+rVV10 single point (12 atoms, 96 k-points): 28 s on 4 vCPUs (AMD EPYC).", "Our DFT code, r²SCAN+rVV10 single point, 55 runs: from 10 s (12 atoms, 96 k-points) to 50 s (24 atoms, 48 k-points) on 16 vCPUs (AMD EPYC), summing to 28 min.", "Our DFT code, r²SCAN DFPT permittivity and Born charges with their ground state (12 atoms, 81 k-points, further k-points of its own for the field's response): 65 s on 16 vCPUs (AMD EPYC).", "phonopy, phonon spectrum and thermal properties from given force constants (12 atoms): 3 s on 4 vCPUs (AMD EPYC).", "phonopy, phonon density of states from given force constants (12 atoms): 2 s on 4 vCPUs (AMD EPYC).", "Together these used 7.9 vCPU-hours."]}}